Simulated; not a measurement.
{"formula": "Hf7Ni3", "space_group": "P6_3mc", "property": "orbital make-up of the electronic states", "method": {"name": "r²SCAN, with Löwdin's projections of the states", "program": "our DFT code", "known_error": "In our tests on 61 crystals, our DFT code and VASP agreed within 0.05 eV on a centre and 1 point on a share nine times in ten, but another choice of orbitals often changes a share by 10 to 60% of itself, and typically moves a centre by 0.1 eV, or by 0.3 for an early metal's d and 0.7 for a metal's p."}, "notes": ["Our DFT code projects the states on free atoms' orbitals, made orthogonal by Löwdin's method, and our own script averages over energy, so counts and shares are approximate.", "A shell's centre is the mean energy of the middle 80% of its filled states, over all its element's atoms, and its marks are the means around their 10% and 90% points. Its count includes its share of the bonds, so a formally empty shell has one too.", "Energies are from the Fermi level, and states are counted down to −12 eV, or −17 for Hf 5d. A shell may have gaps between its marks, so its centre is a mean and needn't be a level. Weight in a distant band can pull a mark far out, and the centre too.", "Densities of states are of both spins, and are converged to about 5%, except beside narrow peaks and in dips. Those at the Fermi level are averaged over about 0.1 eV, so beside a steep edge they take in its tail.", "The rest of the states lies in shells that aren't named, such as most elements' outer s, or in no orbital, as between the atoms. Most metals' empty p shells aren't projected on, so their neighbours' counts and shares take in part of that weight.", "These states are calculated without spin–orbit coupling, which would split Hf 5d."], "values": {"filled_shells": {"Hf 5d": {"electrons_per_atom": 3.1, "centre_eV": -1.93, "lower_mark_eV": -4.0, "upper_mark_eV": -0.4}, "Ni 3d": {"electrons_per_atom": 8.7, "centre_eV": -2.74, "lower_mark_eV": -3.5, "upper_mark_eV": -1.7}}, "states_at_the_fermi_level_per_eV_per_atom": 0.97, "mean_states_per_eV_per_atom_in_ranges_from_the_fermi_level": {"−1.5 to 0 eV": 0.94, "−0.3 to 0 eV": 0.74, "0 to 0.3 eV": 1.08, "0 to 1.5 eV": 0.87}, "shares_at_the_fermi_level_percent": {"Hf 5d": 69, "Ni 3d": 11, "the rest": 20}, "states_at_the_fermi_level_per_eV_per_atom_of_its_element": {"Hf 5d": 0.95, "Ni 3d": 0.36}}, "structure": {"cell": {"a": 8.821, "c": 5.61}, "sites": [["Hf", "2b", "1/3", "2/3", 0], ["Hf", "6c", 0.1324, 0.8676, 0.1735], ["Hf", "6c", 0.4599, 0.5401, 0.481], ["Ni", "6c", 0.1887, 0.8113, 0.7401]], "relaxed_in": "r²SCAN", "starting_structure": "a calculated one from the Alexandria database"}, "ground_state": {"method": "r²SCAN", "program": "our DFT code", "energy_above_hull_meV_per_atom": 18, "magnetic_order": "none"}, "notes_on_the_results": {"notes": ["Within 1.5 eV of the Fermi level the density of states, per eV and atom and averaged over about 0.1 eV, is highest (1.65) at −0.65 eV. It stays above half of that from −0.88 to −0.33 eV. Within 1.5 eV of the Fermi level it is lowest (0.26) at +1.05 eV."]}, "run_times": {"this_property": ["Our DFT code, r²SCAN single point with density of states (20 atoms, 175 k-points, 972-point k-mesh for the density of states): 3.8 min on 16 vCPUs (Intel Xeon)."]}}